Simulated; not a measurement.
{"formula": "LiBaB9O15", "space_group": "R-3c", "property": "the gap and the moments in a hybrid functional", "method": {"name": "a hybrid functional, starting from the crystal as relaxed in r²SCAN", "program": "dft", "settings": {"hybrid": "r2SCAN0"}, "run_in": "r²SCAN0", "as_run": ["The DFT code calculated the crystal as relaxed in r²SCAN, with no atom moved, in r²SCAN0, which has 25% exact exchange at every range, with the rest of exchange and correlation from r²SCAN."], "in_general": "Bands and any moments are made self-consistent in the hybrid from the ground state's magnetic order, with atoms held and without spin–orbit coupling. The less a crystal screens, the more exact exchange it needs. In our tests against 125 nonmagnetic solids' measured gaps, HSE06 was mostly nearer where PBE0 gave under 5 eV, which averaged 0.5 too wide. PBE0 was nearer above. Beyond 6.5 eV both fell short. The DFT code gives the levels and the moments, and our own scripts find the band edges among them."}, "notes": ["The DFT code calculated the crystal as relaxed in r²SCAN, with no atom moved, in r²SCAN0, which has 25% exact exchange at every range, with the rest of exchange and correlation from r²SCAN."], "values": {"band_gap_by_r²SCAN0_in_eV": 8.42}, "structure": {"cell": {"a": 11.019, "c": 17.066}, "sites": [["Li", "6a", 0, 0, 0.25], ["Ba", "6b", 0, 0, 0], ["B", "18e", 0.4309, 0, 0.25], ["B", "36f", 0.0652, 0.2688, 0.1888], ["O", "18e", 0.1725, 0, 0.25], ["O", "36f", 0.0158, 0.2686, 0.9723], ["O", "36f", 0.1056, 0.5513, 0.7936]], "relaxed_in": "r²SCAN", "starting_structure": "a measured one from the Crystallography Open Database"}, "notes_on_the_results": {"notes": ["Band gap (r²SCAN0): 8.42 eV, direct, at Γ. r²SCAN's own gap is 6.23 eV, and direct."]}, "run_times": {"this_calculation": ["r²SCAN0 single point with band energies (52 atoms, 3×3×3 k-mesh, bands at 3 k-points): 96 s on 16 vCPUs (Intel Xeon)."]}}